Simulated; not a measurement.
{"formula": "CaGe2O5", "space_group": "Pbam", "property": "Seebeck coefficient against doping and temperature", "of": {"carriers": "holes"}, "method": {"name": "Boltzmann equation at a constant relaxation time, on HSE06's bands with spin–orbit coupling, as our own script fitted them to its levels and r²SCAN's", "program": "The DFT code and BoltzTraP2 26.3.1"}, "notes": ["BoltzTraP2 interpolated the bands from 97 k-points that symmetry leaves distinct, and misses further points near the edges by about 7 meV.", "Each mass is that of one parabolic band with as many holes and the same conductivity or Seebeck coefficient.", "The values without an axis are for grains of all orientations side by side.", "While one sign of carrier conducts, the coefficient depends on how the relaxation time changes with energy, and not on its length. The second set of values has scattering in proportion to the density of states, which in doped crystals missed measurements by more, nearly always falling short, and sometimes had the wrong sign.", "Doping only moves the Fermi level in the static crystal's bands, which is crude at 10²¹ per cm³. Phonon drag and polarons are left out, and whether the crystal can be so doped or so heated isn't calculated.", "The remaining notes are on the crystal's structure and ground state.", "The measured crystal that matches it was made under high pressure, and may be only metastable at normal pressure.", "The gap in r²SCAN is typically 20 to 30% too narrow, by our tests."], "caution": "Some of these results are doubtful; see the notes after them.", "values": {"net_doping_per_cm3": [1e+18, 1e+19, 1e+20, 1e+21], "seebeck_coefficient_microvolt_per_K": {"300 K": [774, 575, 378, 184], "600 K": [842, 644, 445, 248], "900 K": [884, 686, 488, 291]}, "seebeck_coefficient_with_scattering_by_density_of_states_microvolt_per_K": {"300 K": [718, 520, 323, 136], "600 K": [811, 612, 414, 221], "900 K": [864, 666, 468, 272]}, "seebeck_coefficient_by_axis_microvolt_per_K": {"a": {"300 K": [776, 577, 380, 191], "600 K": [865, 667, 469, 274], "900 K": [910, 712, 514, 317]}, "b": {"300 K": [760, 562, 364, 176], "600 K": [847, 649, 451, 256], "900 K": [898, 699, 501, 305]}, "c": {"300 K": [780, 582, 384, 187], "600 K": [836, 638, 440, 241], "900 K": [874, 675, 477, 279]}}, "conductivity_over_relaxation_time_1e18_per_ohm_m_s": {"300 K": [0.0059, 0.059, 0.58, 5.2], "600 K": [0.0035, 0.035, 0.35, 3.3], "900 K": [0.0026, 0.026, 0.26, 2.5]}, "conductivity_over_relaxation_time_by_axis_1e18_per_ohm_m_s": {"a": {"300 K": [0.0013, 0.013, 0.13, 1.1], "600 K": [0.00086, 0.0086, 0.085, 0.82], "900 K": [0.00072, 0.0072, 0.072, 0.7]}, "b": {"300 K": [0.0053, 0.053, 0.52, 4.4], "600 K": [0.0031, 0.031, 0.31, 2.9], "900 K": [0.0024, 0.024, 0.24, 2.3]}, "c": {"300 K": [0.011, 0.11, 1.1, 10], "600 K": [0.0067, 0.067, 0.66, 6.2], "900 K": [0.0048, 0.048, 0.48, 4.6]}}, "fermi_level_below_the_valence_band_top_eV": {"300 K": [-0.18, -0.12, -0.06, 0.01], "600 K": [-0.41, -0.29, -0.18, -0.05], "900 K": [-0.67, -0.49, -0.31, -0.13]}, "conductivity_mass_in_electron_masses": {"300 K": [4.8, 4.8, 4.9, 5.4], "600 K": [7.9, 7.9, 8.0, 8.5], "900 K": [11, 11, 11, 11]}, "seebeck_mass_in_electron_masses": {"300 K": [8.8, 8.8, 8.7, 8.4], "600 K": [7.4, 7.4, 7.4, 7.2], "900 K": [6.9, 6.9, 6.9, 6.8]}, "highest_power_factor_over_relaxation_time_1e10_W_per_m_K2_s": {"300 K": 18, "600 K": 20, "900 K": 21}, "doping_at_that_power_factor_per_cm3": {"300 K": 1e+21, "600 K": 1e+21, "900 K": 1e+21}, "seebeck_coefficient_at_that_power_factor_microvolt_per_K": {"300 K": 184, "600 K": 248, "900 K": 291}, "gap_of_these_bands_eV": 4.88}, "structure": {"cell": {"a": 7.314, "b": 8.294, "c": 5.722}, "sites": [["Ca", "4g", 0.1352, 0.3337, 0], ["Ge", "4e", 0, 0, 0.2466], ["Ge", "4h", 0.1086, 0.6458, 0.5], ["O", "4f", 0, 0.5, 0.2918], ["O", "4g", 0.1573, 0.0552, 0], ["O", "4h", 0.1567, 0.0719, 0.5], ["O", "8i", 0.1057, 0.7926, 0.2602]], "relaxed_in": "r²SCAN", "starting_structure": "a measured one from the Crystallography Open Database"}, "ground_state": {"method": "r²SCAN", "program": "dft", "energy_above_hull_meV_per_atom": 0, "magnetic_order": "none"}, "notes_on_the_results": {"notes": ["The bands are r²SCAN's, corrected by a fit to HSE06's own levels at 36 k-points. Near the edges the fit misses a point that is left out of it by about 8 meV, on average.", "The bands have a gap of 4.88 eV, against a gap of 3.78 eV in r²SCAN with spin–orbit coupling.", "Within 0.3 eV of their top, the valence bands have maxima at a point near k = (0, 0.23, 0.5) (2 valleys), at Γ (one valley), at the zone-boundary point k = (0.5, 0, 0) (one valley, 0.03 eV lower), at the zone-boundary point k = (0.5, 0, 0.5) (one valley, 0.04 eV lower) and further off at other points. Here k is in the reciprocal axes of the conventional cell. Near the valence band's top the fit misses one of HSE06's own levels by 30 meV, so a valley there may be only the fit's, and the holes' masses and coefficients may be well off. Valleys with a barrier of under 15 meV between them count as one.", "The highest power factor is sought among the dopings of 10¹⁷ to 10²¹ per cm³ that give the coefficient the carriers' own sign, and leave the Fermi level within 0.5 eV of the gap. At 300, 600 and 900 K it is still rising at one of those limits."], "on_the_method": {"known_error": "In our only tests with gaps over 1 eV in r²SCAN, on three oxides and TiCoSb, whose gaps reach 2.2 eV, it fell short of all 14 measured coefficients, typically by a third."}}, "run_times": {"this_property": ["r²SCAN+SOC single point with band energies, 6 runs (32 atoms, 24 k-points): from 24 s (bands at 6 k-points) to 58 s (bands at 30 k-points) on 16 vCPUs (AMD EPYC), summing to 4.4 min.", "Gaussian-process model of a hybrid's correction to the bands, 3 runs: 1 to 2 s each on 4 vCPUs (Intel Xeon), summing to 4 s.", "HSE06+SOC single point with band energies, 5 runs (32 atoms, 12 k-points, bands at 6 k-points, light settings): 2.1 to 2.7 min each on 32 vCPUs (AMD EPYC), summing to 12 min.", "BoltzTraP2, band interpolation and Boltzmann transport (32 atoms, 23 bands, 97 irreducible k-points): 5 s on 4 vCPUs (Intel Xeon).", "BoltzTraP2, band interpolation and search for valleys (32 atoms, 23 bands, 97 irreducible k-points): 2 s on 4 vCPUs (Intel Xeon).", "Together these used 7.7 vCPU-hours."]}}